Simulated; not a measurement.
{"reaction": "InCl3 + H2O → InCl2(OH) + HCl", "what": "Exchange of Cl in indium trichloride with H2O, in the gas", "ligands": {"OH": "hydroxo"}, "about": "Each species is calculated as one uncharged molecule in vacuum, in its lowest form found, whatever its form in a real solid, liquid or vapour. Molecules are chosen to fill series, and some have never been made.", "series": ["Exchange of Cl in MCl3 with H2O, in the gas", "Exchange of X in InX3 with H2O, in the gas", "Exchange of Cl in InCl3 with a co-reactant, in the gas"], "method": {"program": "The DFT code, in Gaussian basis sets, with all electrons and scalar relativity (X2C).", "structures": "Shapes, conformers and spins were searched with the learned potential OrbMol-v2. The lowest few of each spin were then relaxed in PBE0-D3(BJ), which also gave the harmonic vibrations. That used x2c-TZVPPall on C and H, and the energies' basis on other atoms.", "energies": "Single points on those structures, each with a search for lower electronic states, in x2c-TZVPPall (quadruple zeta from K on) with added diffuse functions, and with no counterpoise correction. Open shells are unrestricted, and so is a singlet where that lowers it. Each species has the spin that is lowest in ωB97M-V, which is the main method. ωB97M(2) is a double hybrid.", "CCSD(T)": "On restricted Hartree–Fock orbitals, in x2c-TZVPPall, plus MP2's change on going to x2c-QZVPPall with added diffuse functions. Hf to Hg instead have cc-pwCVTZ-PP and cc-pwCVQZ-PP, with core potentials. The valence is correlated, with any shells just under it, and the rest is frozen. It isn't extrapolated to a complete basis.", "thermal_terms": "An ideal gas at 1 bar, of rigid rotors with PBE0-D3(BJ)'s unscaled harmonic vibrations. The entropy of modes under about 100 cm⁻¹ is damped by Grimme's formula. Only one conformer counts, so entropies and free energies of floppy molecules are rough. All the methods share these terms, and the spin–orbit shift.", "charges_and_bond_orders": "Intrinsic charges and spin populations come from the DFT code's own form of intrinsic atomic orbitals, and bond orders are Wiberg–Mayer indices in similar orbitals.", "spin_orbit_coupling": "Its shift is that of self-consistent two-component PBE0, in a triple-zeta basis with spin–orbit core potentials on heavy atoms. A light degenerate radical has its first-order lowering instead, and a free F, Cl or Br atom has its hydride's shift plus that lowering (an atom's from the DFT code's built-in PBE atom)."}, "check_against_measurements": "This reaction counts as unchecked, as the check had too few cases like it. On 30 measured exchange enthalpies (nearly all the mean, per ligand, of replacing all of a centre's halides, methyls or hydrides with HF or water), ωB97M-V is off by a mean of 5 kJ/mol (11%), and passes the marks that were set beforehand.", "check_of_the_search": "Of 139 random reactions that were searched again, with 2.5 times the effort and other random starts, 0 of 263 species and 2 of 32 saddles came out over 4 kJ/mol lower. The largest fall in a barrier was 41 kJ/mol (13%). The reaction enthalpies moved by a mean of 0.1 kJ/mol (0.04%). That leaves out 1 whose repeat hadn't ended.", "products_less_reactants": {"enthalpy_at_298_K_kJ_per_mol": {"ωB97M-V": 78.8, "PBE0-D3(BJ)": 82.1, "r²SCAN-D4": 76.3, "ωB97M(2)": 75.7, "CCSD(T)": 76.5}, "agreement": "The 5 values agree on its sign. They span 6 kJ/mol, or 8% of ωB97M-V's.", "its_parts_kJ_per_mol": {"ωB97M-V electronic energy": 86.3, "spin–orbit shift": 0.1, "PBE0-D3(BJ) zero-point energy": -6.9, "heating to 298 K": -0.7}, "PBE0-D3(BJ)_entropy_at_298_K_J_per_mol_K": 11, "ωB97M-V_Gibbs_energy_at_1_bar_kJ_per_mol": {"298 K": 76, "500 K": 73, "700 K": 70}, "D3(BJ)_dispersion's_part_of_PBE0's_value_kJ_per_mol": 1.4}, "barrier": {"path": "One step, in the reactant's spin, in which one molecule of the co-reactant binds to the centre, and passes a hydrogen to the leaving ligand's donor atom. No other mechanism was searched, and one may be faster. Any complex of the two reactants isn't calculated here. Where a Lewis acid meets a base such as NH3 or H2O, the barrier from their complex can be higher by 100 kJ/mol or more.", "no_result": "The search ended on a saddle point, at 50 kJ/mol from the separate reactants in ωB97M-V's enthalpy, but there the moving hydrogen is 3.6 Å from the O that it leaves or joins, with almost no bond to it. So that is the top of a whole molecule's turning or parting, and isn't taken as this step's barrier. The transfer itself may have no saddle, or one that was missed."}, "species": [{"species": "InCl3", "name": "indium trichloride", "formula": "Cl3In", "spin": "singlet", "starts_relaxed": {"by the learned potential": 16, "by DFT, until clearly higher": 3}, "in_PBE0-D3(BJ)": {"bonds_to_the_centre": [{"ligand": "Cl", "count": 3, "distances_Å": {"In–Cl": 2.294}, "bond_order": 0.93, "relaxed_force_constant_N_per_m": 232, "ligand's_intrinsic_charge_e": -0.34}], "angles_degrees": {"Cl–In–Cl": [120]}, "centre's_charge_e": {"intrinsic": 1.03, "Bader": 1.63}, "dipole_moment_D": 0.0, "highest_filled_level_eV": -9.47, "orbital_gap_eV": 6.54, "zero_point_energy_kJ_per_mol": 8.5, "entropy_at_298_K_J_per_mol_K": 336, "strongest_harmonic_infrared_bands_[cm⁻¹,km/mol]": [[100, 13], [396, 140]], "atoms_Å": "In 0.000 0.000 0.000; Cl 0.502 -2.234 0.143; Cl -2.055 0.668 -0.773; Cl 1.552 1.567 0.632"}}, {"species": "H2O", "name": "water", "formula": "H2O", "smiles": "O", "spin": "singlet"}, {"species": "InCl2(OH)", "name": "dichloro(hydroxo)indium", "formula": "HCl2InO", "spin": "singlet", "starts_relaxed": {"by the learned potential": 24, "by DFT, until clearly higher": 3}, "in_PBE0-D3(BJ)": {"bonds_to_the_centre": [{"ligand": "Cl", "count": 1, "distances_Å": {"In–Cl": 2.292}, "bond_order": 0.94, "relaxed_force_constant_N_per_m": 233, "ligand's_intrinsic_charge_e": -0.35}, {"ligand": "Cl", "count": 1, "distances_Å": {"In–Cl": 2.308}, "bond_order": 0.9, "relaxed_force_constant_N_per_m": 219, "ligand's_intrinsic_charge_e": -0.37}, {"ligand": "OH", "count": 1, "distances_Å": {"In–O": 1.962}, "bond_order": 0.82, "relaxed_force_constant_N_per_m": 325, "ligand's_intrinsic_charge_e": -0.45}], "angles_degrees": {"Cl–In–Cl": [120], "Cl–In–O": [120]}, "centre's_charge_e": {"intrinsic": 1.17, "Bader": 1.7}, "dipole_moment_D": 1.34, "highest_filled_level_eV": -9.27, "orbital_gap_eV": 6.64, "zero_point_energy_kJ_per_mol": 40.3, "entropy_at_298_K_J_per_mol_K": 349, "strongest_harmonic_infrared_bands_[cm⁻¹,km/mol]": [[313, 82], [392, 70], [625, 81], [850, 73], [3891, 79]], "atoms_Å": "In 0.000 0.000 0.000; Cl -1.011 -1.942 0.677; Cl -1.238 1.928 -0.274; O 1.931 0.014 -0.348; H 2.243 0.878 -0.626"}}, {"species": "HCl", "name": "hydrogen chloride", "formula": "HCl", "smiles": "Cl", "spin": "singlet"}], "run_times": ["search over shapes, conformers and spins, with the learned potential OrbMol-v2, 4 runs (2 to 5 atoms): 9 to 23 s each on 4 vCPUs (AMD EPYC).", "PBE0-D3(BJ) relaxations and vibrations, in the DFT code, 4 runs (2 to 5 atoms): 4 to 164 s each on 4 vCPUs (AMD EPYC).", "single points in four functionals, with PBE0's charges and bond orders, in the DFT code, 5 runs (2 to 7 atoms): 8 to 113 s each on 4 vCPUs (AMD EPYC, Intel Xeon).", "PBE0 single points without and with spin–orbit coupling, in the DFT code, 5 runs (2 to 7 atoms): 3 to 35 s each on 4 vCPUs (AMD EPYC, Intel Xeon).", "CCSD(T) in a triple-zeta basis, and MP2 in a quadruple-zeta one, in the DFT code, 2 runs (4 to 5 atoms): 11 to 22 s each on 8 vCPUs (AMD EPYC).", "CCSD(T) in a triple-zeta basis, and MP2 in a quadruple-zeta one, in the DFT code, 2 runs (2 to 3 atoms): 3 s each on 4 vCPUs (AMD EPYC).", "search for the saddle point, with the learned potential OrbMol-v2, 2 runs (7 atoms): 142 to 154 s each on 4 vCPUs (AMD EPYC).", "PBE0-D3(BJ) saddle search and vibrations, in the DFT code (7 atoms): 1,324 s on 4 vCPUs (Intel Xeon).", "CCSD(T) in a triple-zeta basis, and MP2 in a quadruple-zeta one, in the DFT code (7 atoms): 58 s on 16 vCPUs (Intel Xeon)."]}